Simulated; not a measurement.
{"fragment": "CF3C(O)CHC(CF)O", "formula": "C5HO2F4", "face": "η₂-CuAl(001)", "about": "Part of a network of reactions for the thermal atomic layer deposition of CuAl on itself. The slab was cut from the crystal at rev-vdW-DF2's lattice (a = 12.064, b = 4.085, c = 6.914 Å), and is 11.3 Å thick, with its lowest 70% of atoms held and Al and Cu outermost. That cell is monoclinic, with β = 124.9°. In rev-vdW-DF2 it had the lowest surface energy of 43 endings of 6 low-index faces that aren't polar, each in its smallest cell, at chemical potentials midway between those of the film's equilibria with its two neighbouring solids. In rev-vdW-DF2's tests of this slab with Cl, CO and an adatom, a finer k-mesh than the energies' moved an energy of adsorption by up to 0.02 eV (1.6%), a wider cell (where the site was the same) by 0.01 eV (1.1%), and more held layers by 0.05 eV (3.6%), where the percentages are of those energies' mean size. The film is taken to be this form of the crystal, though it may grow in another, or be amorphous.", "method": "Plane-wave PAW DFT. rev-vdW-DF2 made the structures and vibrations, from starts that learned potentials proposed, and r²SCAN+rVV10, optB88-vdW and RPBE are single points on those structures. optB88-vdW is close kin to rev-vdW-DF2, so their agreement shows little, and RPBE has no dispersion, so it binds large fragments too weakly. A star marks what is adsorbed. Each fragment is alone in its cell on a clean face, where a film that grows is crowded and rough. Energies are electronic, with no zero-point energy unless they say so. The slab is Al72Cu66, with its lowest 96 atoms held, in a cell of 1.48 nm² by 30 Å, with a dipole correction. Its k-mesh is 2×2 shifted for structures and 3×3 shifted for energies, which are extrapolated from a Gaussian smearing of 0.2 eV. Each energy had a search for lower electronic states. rev-vdW-DF2's also tested for a magnet, and the other methods have spin only where it found one. Free molecules and solids were relaxed in rev-vdW-DF2 too, in cells and meshes of their own, and each method has one cutoff for them and the slab. Atoms count as bonded within 1.22 times the sum of their covalent radii plus 0.1 Å, and hollows of different stacking aren't told apart. Wavenumbers are with the slab held still, so by the reduced mass the stretch of a bond to one of its atoms is too low, by up to about half where that atom is much the lighter.", "search": "The learned potential PET-MAD relaxed 112 starts, which were made by docking it at random sites. It then tried 96 changes to the lowest. Another learned potential relaxed 144 more starts. DFT relaxed 4 of the proposed structures.", "known_errors": ["Against 9 binding energies of H, O and small molecules on Ru, Rh and Ir, derived from measurements, the mean absolute error was 0.33 eV (29% of the mean size) in rev-vdW-DF2, 0.49 (43%) in r²SCAN+rVV10, 0.33 (29%) in optB88-vdW and 0.29 (25%) in RPBE. In rev-vdW-DF2, all of them were too strong. RPBE's error is mostly that of NH₃ and two alkanes, which it binds too weakly or not at all. In rev-vdW-DF2, 7 differences between them of over 0.2 eV (0.61 on average) were 25% off, and 100% had the right sign. So rev-vdW-DF2 missed our pass mark (0.2 eV and 25%, with differences under 50% off and 85% right in sign). Trends between faces are barely tested. No measured case had a halogen, a precursor or a large ligand, or was on Mo or a compound.", "A random 75 early fragments were searched again, about three times as hard and from another seed. In rev-vdW-DF2 that found a state over 0.1 eV lower (3% of a mean formation energy) in 6 of them, by at most 0.8 eV. The larger ones among them had had about 50 to 65 starts on PET-MAD, where later ones have 112."], "first_starts_that_became_something_else_on_PET-MAD": {"CF2C(O)CHC(CF)O* + F*": 13, "CC(O)CHC(CF3)O* + F*": 11, "CC(O)CHC(CF2)O* + 2 F*": 4, "cyclo[C(CF)CHC(O)CF2O]* + F*": 2, "others": 2}, "formation_energy_eV": {"reaction": "2 H2O(g) + 5 CH4(g) + 4 HF(g) → CF3C(O)CHC(CF)O* + 13.5 H2(g)", "rev-vdW-DF2": 6.86, "r²SCAN+rVV10": 7.7, "optB88-vdW": 6.31, "RPBE": 9.37, "range": "3.06 eV, 40% of their mean size (1.39 eV without RPBE)", "signs": "agree"}, "in_rev-vdW-DF2": {"bonded": "O to 1 Al (×2); C to 2 Al", "bonds_to_the_slab_Å": {"O1–Al(s)": [1.76], "C3–Al(s)": [2.1, 2.27], "O8–Al(s)": [1.8]}, "own_bonds_Å": {"O1–C2": 1.32, "C2–C3": 1.43, "C3–F4": 1.41, "C2–C5": 1.46, "C5–C7": 1.37, "C7–O8": 1.32, "C7–C9": 1.53, "C9–F10": 1.37, "C9–F11": 1.35, "C9–F12": 1.35}, "bader_charge_e": -2.54, "bader_charges_e": {"O1": -1.35, "C2": 0.63, "C3": -0.4, "F4": -0.65, "C5": -0.02, "C7": 0.68, "O8": -1.35, "C9": 1.73, "F10": -0.64, "F11": -0.62, "F12": -0.63}, "work_function_eV": {"clean": 4.1, "with_it": 4.76}, "largest_move_of_a_slab_atom_Å": 0.65, "poses_and_their_eV_above_it_on_the_structures_mesh": [["O to 1 Al (×2); C to 2 Al", 0.0], ["O to 1 Al; C to 1 Al; O to 2 Al", 0.02], ["O to 1 Al (×2); C to 1 Al", 0.1], ["O to 1 Al (×2); C to 1 Al (×2)", 0.3]], "structure_Å": "O1 0.00 0.00 1.66; C2 -0.64 -1.07 2.11; C3 -0.22 -2.38 1.73; F4 -0.84 -3.37 2.52; C5 -1.80 -0.80 2.94; H6 -2.10 -1.56 3.66; C7 -2.56 0.34 2.87; O8 -2.48 1.34 2.01; C9 -3.69 0.54 3.87; F10 -4.90 0.63 3.23; F11 -3.52 1.69 4.56; F12 -3.80 -0.47 4.77; Al(s) 0.43 0.64 0.08; Al(s) -1.68 -2.21 0.00; Al(s) 1.28 -2.98 0.40; Al(s) -2.99 1.57 0.30"}, "run_times": ["a search for a fragment's poses with the learned potential PET-MAD (150 atoms): 1,914 s on 16 vCPUs (Intel Xeon).", "relaxations with a learned potential, and not DFT (150 atoms): 25 s on one shared H100.", "rev-vdW-DF2 relaxation of a slab, 5 runs (138 to 150 atoms): 83 to 684 s each on 16 vCPUs (AMD EPYC, Intel Xeon).", "rev-vdW-DF2 single point on a slab, with a search for lower electronic states, 3 runs (138 to 150 atoms): 58 to 2,999 s each on 16 vCPUs (AMD EPYC, Intel Xeon).", "r²SCAN+rVV10 single point on a slab, with a search for lower electronic states, 2 runs (138 to 150 atoms): 311 to 449 s each on 16 vCPUs (AMD EPYC).", "optB88-vdW single point on a slab, with a search for lower electronic states, 2 runs (138 to 150 atoms): 89 to 238 s each on 16 vCPUs (AMD EPYC, Intel Xeon).", "RPBE single point on a slab, with a search for lower electronic states, 2 runs (138 to 150 atoms): 108 to 166 s each on 16 vCPUs (AMD EPYC, Intel Xeon).", "a run of the DFT code that needed more memory (150 atoms): 1,616 s on 16 vCPUs (AMD EPYC).", "rev-vdW-DF2 single point on a slab, with a search for lower electronic states (150 atoms): 1,148 s on 32 vCPUs (Intel Xeon).", "rev-vdW-DF2 force constants of an adsorbate by finite differences in the DFT code, 2 runs (150 atoms): 1,338 to 2,125 s each on 16 vCPUs (AMD EPYC)."]}